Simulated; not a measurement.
{"formula": "Co2Fe0.5Zr0.5Al", "space_group": "Fm-3m", "property": "random alloy", "of": {"alloy": "Co2Fe1-xZrxAl", "x": 0.5}, "method": {"name": "r²SCAN on a special quasirandom cell of 64 atoms, at 0 K and without the entropy of mixing", "program": "The DFT code, and icet 4.0 for the arrangement", "known_error": "We have no test on such alloys, and in our tests on eight alloys of two metals, the mixing energy missed the measured or fitted one by 17 meV per atom on average, and by 48 in Cu–Au."}, "notes": ["In our tests on metals, r²SCAN made strong magnets' moments 14% too large on average, and gave moments to many that have no magnetic order, which can also shift a mixing energy.", "The distances are means over each shared site's 8 nearest atoms.", "r²SCAN puts the magnetic metals Cr, Fe and Co too low in energy beside many of their compounds, so one that has been made can seem unstable, most of all where that element is among its competing phases. In our tests, the formation energies of CoSb, Co₂P, Zr₂Co, HfCo₂, FeGe, FeSi and Cr₃Si lay about 0.1 to 0.2 eV per atom above measured ones, but those of Pt's alloys with Cr or Fe (CrPt₃, FePt, FePt₃ and Fe₃Pt) lay about as far below."], "caution": "Some of these results are doubtful; see the notes after them.", "values": {"mixing_energy_meV_per_atom": 58.8, "interaction_parameter_eV_per_shared_site": 0.941, "formation_energy_eV_per_atom": -0.395, "net_spin_moment_μB_per_atom": null, "mean_sizes_of_spin_moments_in_atomic_spheres_μB": {"Co": 1.06, "Fe": 2.97, "Zr": 0.21, "Al": 0.06}, "density_g_per_cm3": 7.2, "volume_Å3_per_atom": 12.6, "volume_above_vegards_law_percent": -0.3, "mean_nearest_neighbour_distances_Å": {"Co–Fe": 2.49, "Co–Zr": 2.59}}, "structure": {"cell": {"a": 5.864}, "sites": [["Co", "8c", 0.25, 0.25, 0.25], [{"Fe": 0.5, "Zr": 0.5}, "4a", 0, 0, 0], ["Al", "4b", 0.5, 0.5, 0.5]], "relaxed_in": "r²SCAN", "starting_structure": "one between the relaxed Co2FeAl and Co2ZrAl, both begun in the structure of Co2FeAl, which is a calculated one from the Materials Project"}, "ground_state": {"method": "r²SCAN", "program": "dft", "energy_above_hull_meV_per_atom": 59}, "notes_on_the_results": {"notes": ["Those differ slightly, which adds to the error of any difference between the runs, and can by itself fail a check.", "The mixing energy takes the end members on their usual meshes, and would be 59.0 meV per atom with them on the cell's own k-points. In our tests on small cells of metals, the k-points left errors of up to 4 meV per atom in the mixing energy.", "The cell's spins were started in the antiferromagnetic order that was found for Co2ZrAl. Another cell, which was started in Co2FeAl's order, gave a mixing energy of 58.8 meV per atom, at x = 0.5. No other start was tried, so a lower state may exist, and a real alloy's spins may be disordered. The mixing energy is taken from each end member's own lowest state, which for Co2FeAl is ferromagnetic.", "Co2ZrAl has no spin on some or all of the sites of Fe, whose spins were started all parallel, which needn't be their own order.", "Of its spins, 16 of the 32 on Co ended reversed.", "The structure is the supercell's average, in Co2FeAl's symmetry, and the atoms lie up to 0.16 Å from its sites. A learned potential took the relaxation's first steps, and DFT finished it.", "The formation energy is relative to ferromagnetic fcc Co (lower in r²SCAN than its usual form), ferromagnetic bcc Fe, ω-Zr (lower in r²SCAN than its usual form) and fcc Al.", "The cell's net moment of 0.75 μB per atom doesn't count as a value, since it may depend on this one arrangement, and on how its spins were started."]}, "run_times": {"this_property": ["r²SCAN single point, 7 runs: from 4 s (4 atoms, 1,024 k-points, light settings) to 24 s (8 atoms, 512 k-points, spin-polarised, light settings) on 4 vCPUs (Intel Xeon), summing to 88 s.", "r²SCAN single point (16 atoms, 256 k-points, spin-polarised, light settings): 9 s on 16 vCPUs (Intel Xeon).", "r²SCAN relaxation (4 atoms, 9×9×9 k-mesh, spin-polarised, 7 steps): 15 s on 4 vCPUs (Intel Xeon).", "r²SCAN relaxation, 3 runs (spin-polarised): from 6 s (4 atoms, 17×17×17 k-mesh, 5 steps) to 11 s (8 atoms, 392 k-points, 7 steps) on 16 vCPUs (Intel Xeon), summing to 25 s.", "r²SCAN single point, 4 runs (spin-polarised, light settings): from 7 s (4 atoms, 1,024 k-points) to 5.5 min (8 atoms, 512 k-points) on 4 vCPUs, summing to 6.1 min.", "r²SCAN single point with band energies, 2 runs (4 atoms, 17×17×17 k-mesh, spin-polarised): 11 s (bands at 5 k-points) and 19 s (bands at 145 k-points) on 4 vCPUs (Intel Xeon).", "The learned potential PET-OMat, first guess at the structure, which DFT may not use (4 atoms): 8 s on 4 vCPUs (AMD EPYC).", "r²SCAN single point, 12 runs: from 5 s (4 atoms, 6×6×6 k-mesh, spin-polarised) to 27 s (8 atoms, 768 k-points, spin-polarised) on 4 vCPUs (AMD EPYC), summing to 2.5 min.", "r²SCAN single point, 2 runs (64 atoms, 5×5×5 k-mesh, spin-polarised): 6.9 to 7.4 min each on 16 vCPUs (AMD EPYC).", "r²SCAN relaxation (4 atoms, 9×9×9 k-mesh, spin-polarised, 5 steps): 10 s on 4 vCPUs (AMD EPYC).", "r²SCAN relaxation, 4 runs (spin-polarised): from 9 s (4 atoms, 16×16×16 k-mesh, 4 steps) to 11 min (64 atoms, 4×4×4 k-mesh, 5 steps) on 16 vCPUs (AMD EPYC), summing to 19 min.", "r²SCAN single point with band energies (8 atoms, 768 k-points, bands at 193 k-points, spin-polarised): 14 s on 16 vCPUs (AMD EPYC).", "The learned potential PET-OMat, relaxations of the shaken end members, with the choice of their supercell, 2 runs (64 atoms): 14 s each on 4 vCPUs (AMD EPYC).", "icet and the learned potential PET-OMat, search for a special quasirandom structure, and its relaxation to start DFT from, 2 runs (64 atoms): 19 to 22 s each on 4 vCPUs (AMD EPYC).", "Together these used 10 vCPU-hours.", "Its runs, timed or not, include those on its pure end members."]}}